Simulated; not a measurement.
{"formula": "Li2UO4", "space_group": "Pnma", "property": "effective masses", "method": {"name": "r²SCAN without spin–orbit coupling or phonons, as the bare bands' conductivity masses, averaged over each edge's carriers at 300 K", "program": "The DFT code and BoltzTraP2 26.3.1"}, "notes": ["A carrier's mass is the harmonic mean over directions.", "The distance to the next band is the least at one k-point, among the states within 0.1 eV of the edge.", "A density-of-states mass gives the effective density of states at 300 K, and can lie under the conductivity mass where a band isn't parabolic.", "Values are capped at 50 mₑ. A heavier mass is only rough, and the interpolation's noise can make it far too light.", "In reality an actinide's 5f bands are much changed by spin–orbit coupling and by correlation, which are left out, so the figures for any edge that is made of them are only a rough guide.", "Coordinates of k are in the reciprocal axes of the conventional cell.", "The remaining notes are on the crystal's structure and ground state.", "Where empty 5f levels set the gap, that in r²SCAN can be far narrower than a hybrid functional's, and we haven't tested it against measurement.", "With spin–orbit coupling a gap in r²SCAN is usually too narrow, so it needn't be nearer the real one than the gap without."], "caution": "Some of these results are doubtful; see the notes after them.", "structure": {"cell": {"a": 10.513, "b": 6.061, "c": 5.11}, "sites": [["Li", "4a", 0, 0, 0], ["Li", "4c", 0.0746, 0.25, 0.4566], ["U", "4c", 0.262, 0.25, 0.0114], ["O", "4c", 0.1033, 0.25, 0.8212], ["O", "4c", 0.413, 0.25, 0.2201], ["O", "8d", 0.1636, 0.0142, 0.2653]], "relaxed_in": "r²SCAN", "starting_structure": "a measured one from the Crystallography Open Database"}, "values": {"electron_mass_mₑ": "over 50", "electron_masses_by_direction_mₑ": {"along c": 22, "along b": "over 50", "along a": "over 50"}, "electron_density_of_states_mass_mₑ": 40, "effective_density_of_conduction_states_at_300_K_per_cm3": 6.4e+21, "conduction_bottom_at": "zone-boundary point k = (0.5, 0.5, 0.5)", "distance_to_the_next_conduction_band_eV": 0.0, "hole_mass_mₑ": 3.5, "hole_masses_by_direction_mₑ": {"along b": 2.6, "along c": 3.4, "along a": 5.7}, "hole_density_of_states_mass_mₑ": 9.3, "effective_density_of_valence_states_at_300_K_per_cm3": 7.2e+20, "valence_top_at": "near k = (0.06, 0.37, 0.31)", "distance_to_the_next_valence_band_eV": 0.0}, "ground_state": {"method": "r²SCAN", "program": "dft", "energy_above_hull_meV_per_atom": 0, "magnetic_order": "none"}, "notes_on_the_results": {"notes": ["Electrons, whose edge lies at the zone-boundary point k = (0.5, 0.5, 0.5): 22.0 mₑ along c, 90 along b and 4000 along a, with a harmonic mean of 53. Their density-of-states mass, with all bands and valleys, is 40.1 mₑ. Four bands meet at the edge."], "on_the_method": {"known_error": "We have no test on bands as narrow as its electrons' and holes', whose masses depend strongly on the functional, and whose real carriers often hop as small polarons."}}, "run_times": {"this_property": ["r²SCAN single point with band energies, 6 runs (28 atoms, 36 k-points): from 11 s (bands at 20 k-points) to 43 s (bands at 320 k-points) on 16 vCPUs (AMD EPYC), summing to 2.9 min.", "r²SCAN single point with band energies (28 atoms, 36 k-points, bands at 2 k-points): 20 s on 4 vCPUs (AMD EPYC).", "BoltzTraP2, band interpolation and Boltzmann transport (28 atoms, 16 bands, 530 irreducible k-points): 28 s on 4 vCPUs (AMD EPYC).", "Together these used 50 vCPU-minutes."]}}